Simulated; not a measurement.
{"material": "amorphous SiO₂/largely crystalline HfO₂ with an oxide layer of 50% Ga and 50% Zr", "family": "dipole layers between amorphous silica and largely crystalline hafnia", "design": {"dopant": "Zr", "codopant": "Ga", "share": 50}, "added_cations_1e14_per_cm2": {"Ga": 3.63, "Zr": 3.63}, "method": "Learned potentials made this structure. NEP89 quenched the two films, and PET-MAD relaxed them, and then, with every mass set to 25 u, melted the middle of the stack at 5000 K, held it at 3200 K for 4.5 ps, cooled it to 1400 K in 9 ps and then to 100 K, and relaxed it. r²SCAN at 500 eV (PAW, Γ point, dipole correction) then relaxed it for up to 12 steps, towards 0.12 eV/Å. Atoms tagged 0 stayed where the potentials put them, and those tagged 2 moved as one body. The undoped stacks' and crystalline oxides' values were calculated beforehand in the DFT code, with the same PAW files. A threshold shift is the vacuum step of a blank, which is the same stack with a layer of HfO₂, less this stack's.", "check_against_measurements": "This method missed its check: for six elements, differences between mean shifts were 0.32 V off, where 0.25 was allowed and predicting no change gives 0.44. That supports a large change's direction, and not its size. The other quantities are unchecked. No measured shift was compared for Ga. No measured shift was compared for Zr.", "limits": "There is no silicon channel, gate metal or fixed charge, and the layer was put at the interface by hand. The potentials have no explicit long-range electrostatics. PET-MAD's energies favour large dipoles more than r²SCAN's do, so it probably exaggerates differences between layers. The slab's free faces can set its gap. The melt's height is fixed by an assumed volume for each oxide, which the added thickness mostly repeats.", "note": "This is one small glass. Its step scatters from glass to glass by 0.6 to 1.2 V, depending on the layer, so only the mean of many is a prediction. A state's shares are as the DFT code divides it among the atoms, and another division would give other shares.", "zero_of_the_shifts": "The blank only adds HfO₂ to HfO₂, which should shift nothing, yet its vacuum step lies 0.26 ± 0.05 V from that of the stack with no layer, for an unknown cause. So the zero of these shifts is unsure by about that much, and those from the blank were mostly more negative than the measured ones.", "threshold_shift_of_all_cells_V": {"mean": 0.006, "standard_error": 0.062, "cells": 125, "mean_from_the_stack_with_no_layer": 0.278}, "r2SCAN": {"vacuum_step_hafnia_less_silica_eV": -0.41, "slab_gap_eV": 3.582, "highest_filled_state_shares": {"O": 0.96, "Si": 0.0, "Hf": 0.04, "Zr": 0.0, "Ga": 0.0}, "lowest_empty_state_shares": {"O": 0.53, "Si": 0.03, "Hf": 0.19, "Zr": 0.1, "Ga": 0.16}, "threshold_shift_V": -1.083, "largest_force_left_eV_per_angstrom": 0.111, "dopants": {"Ga": {"effective_coordination_number": 4.05, "oxygen_bond_angstrom": 1.859, "share_of_its_oxygens_on_Si": 0.29, "share_of_its_oxygens_on_Hf": 0.5}, "Zr": {"effective_coordination_number": 5.42, "oxygen_bond_angstrom": 2.074, "share_of_its_oxygens_on_Si": 0.26, "share_of_its_oxygens_on_Hf": 0.58}}, "Si_O_Si_bridges": 44, "oxygens_on_one_Si": 8, "O_O_bonds": 0}, "HSE06_on_that_structure": {"vacuum_step_hafnia_less_silica_eV": -0.481, "slab_gap_eV": 4.668}, "structure_from_the_learned_potentials": {"cell_angstrom": [10.5, 10.5, 29.0], "elements": "O Si Si O O Si Si O O Si O O Si O O O O O Si O O O O O O O O O Si O O Si O O O Si Si O O O Si O O O Si O O Si O O Si Si Si O Si O O O O Si O O Si Si Si O Si Si O O O O Hf Hf O Hf Hf O O O Hf Hf O O O O O O O O O O Hf O O O Hf Hf Hf O O O O O O Hf O Hf O O O O O O O O O Hf Hf Hf O O O Hf O O O Hf O O Hf Hf Hf O O Hf O O Hf O O Hf O Hf Zr Zr O O O Ga O Zr O Ga O O Ga O O O O O Zr O Ga O", "tags": "1000101111101001001100001010101011101111000010000101110001101010001001101211121122121222121222211212211122211212112222212111111212112122221111221111111111111111111111", "positions_angstrom": [[10.042, 10.386, 10.298], [2.773, 7.508, 6.228], [5.548, 6.995, 7.032], [3.584, 1.217, 7.973], [2.3, 1.424, 10.473], [3.217, 6.475, 8.738], [10.43, 4.708, 10.631], [2.803, 3.483, 12.176], [4.16, 10.258, 10.269], [4.526, 9.991, 11.849], [8.428, 2.499, 9.262], [2.497, 7.604, 7.827], [1.713, 2.455, 11.57], [8.548, 8.969, 6.07], [0.393, 4.509, 6.806], [0.848, 8.222, 9.917], [6.854, 7.806, 7.544], [10.115, 5.268, 9.169], [3.65, 1.146, 9.596], [4.629, 8.329, 11.935], [9.142, 8.653, 8.64], [6.147, 5.694, 6.27], [2.276, 0.732, 5.84], [8.913, 0.657, 7.607], [0.714, 3.31, 10.646], [10.33, 0.14, 5.462], [6.204, 0.262, 17.575], [8.212, 4.478, 7.513], [0.777, 1.669, 14.513], [4.796, 1.503, 5.69], [9.021, 4.328, 11.316], [2.027, 4.667, 6.76], [3.099, 6.833, 10.276], [8.321, 9.831, 12.509], [4.702, 2.287, 9.978], [0.05, 9.358, 9.06], [5.428, 3.686, 9.745], [3.428, 10.391, 12.984], [5.882, 0.207, 12.259], [1.993, 7.93, 12.281], [6.69, 4.342, 6.971], [7.545, 0.778, 5.346], [4.416, 7.71, 6.075], [2.776, 3.269, 6.35], [8.64, 0.19, 11.138], [5.593, 3.934, 8.113], [2.401, 5.958, 5.792], [9.656, 5.201, 7.622], [9.346, 6.672, 7.011], [8.575, 1.74, 11.708], [8.824, 0.057, 6.075], [4.086, 4.428, 12.181], [0.711, 7.478, 11.347], [9.712, 1.308, 14.822], [1.202, 10.078, 6.168], [2.55, 5.073, 8.248], [4.798, 6.534, 8.392], [0.811, 5.848, 11.331], [4.554, 4.742, 10.652], [6.364, 1.635, 6.103], [6.718, 3.608, 10.692], [6.475, 1.238, 7.686], [8.206, 3.032, 10.794], [3.366, 1.736, 6.457], [7.773, 1.135, 8.669], [0.888, 9.844, 7.758], [3.399, 7.339, 11.743], [8.456, 7.984, 7.336], [6.737, 3.186, 5.858], [3.604, 5.989, 12.735], [7.512, 0.147, 9.927], [1.851, 8.677, 5.574], [2.668, 1.762, 17.09], [4.65, 2.27, 23.228], [6.548, 4.008, 15.57], [8.193, 3.879, 19.377], [1.37, 5.737, 19.125], [2.898, 1.121, 23.652], [9.855, 7.757, 12.109], [6.362, 10.289, 20.007], [2.896, 10.187, 22.125], [6.402, 10.186, 22.123], [8.847, 3.956, 17.44], [4.649, 3.523, 21.646], [10.159, 4.713, 19.931], [6.401, 8.813, 23.593], [9.899, 8.812, 23.604], [8.16, 8.775, 21.641], [1.404, 5.827, 15.179], [2.897, 6.374, 23.653], [1.198, 7.658, 19.195], [4.649, 0.798, 21.837], [9.897, 4.932, 22.129], [8.149, 6.051, 21.833], [6.4, 1.121, 23.651], [2.938, 10.07, 19.987], [7.973, 0.55, 19.006], [4.649, 7.52, 23.225], [1.17, 7.589, 16.598], [1.141, 8.774, 21.641], [8.151, 3.525, 21.644], [5.032, 8.41, 18.046], [2.693, 6.485, 17.547], [6.851, 1.691, 14.57], [1.148, 0.802, 21.836], [2.896, 4.934, 22.131], [4.648, 6.048, 21.838], [0.715, 2.728, 19.688], [0.072, 6.131, 17.429], [6.4, 3.562, 23.599], [6.786, 2.428, 19.16], [8.151, 0.801, 21.833], [2.741, 8.157, 15.221], [9.358, 2.19, 19.631], [1.148, 3.523, 21.649], [2.895, 8.814, 23.593], [6.399, 6.373, 23.652], [8.151, 2.268, 23.226], [6.399, 4.934, 22.128], [6.607, 9.024, 16.69], [4.65, 8.773, 21.641], [7.504, 6.699, 13.942], [2.888, 4.693, 19.998], [4.663, 10.276, 18.87], [4.845, 4.631, 17.94], [9.752, 10.181, 19.961], [3.991, 1.932, 18.646], [8.15, 7.52, 23.224], [6.589, 6.92, 16.627], [9.895, 3.56, 23.602], [0.257, 4.487, 16.267], [1.06, 9.603, 19.408], [1.146, 7.521, 23.225], [1.302, 1.176, 18.567], [9.896, 6.369, 23.653], [9.899, 10.182, 22.126], [9.899, 1.117, 23.654], [1.146, 6.049, 21.837], [4.677, 6.461, 17.393], [8.365, 9.332, 17.666], [3.37, 10.4, 17.11], [4.954, 3.513, 19.511], [2.899, 3.563, 23.604], [1.148, 2.267, 23.231], [8.244, 2.749, 15.792], [3.497, 10.085, 14.962], [7.958, 9.546, 15.052], [0.659, 9.387, 17.379], [1.34, 2.822, 15.565], [6.491, 5.79, 15.124], [1.031, 1.839, 12.919], [8.826, 8.095, 13.721], [5.129, 3.913, 13.252], [6.814, 0.025, 13.801], [4.57, 5.992, 15.378], [3.98, 1.854, 15.427], [5.357, 2.807, 14.691], [5.467, 9.596, 14.995], [8.749, 1.265, 17.166], [10.2, 8.256, 15.218], [1.306, 3.755, 18.016], [6.5, 4.835, 20.003], [9.652, 10.154, 16.239], [1.522, 0.402, 15.237], [3.005, 6.413, 14.558], [9.451, 4.004, 14.897]]}, "structure_after_r2SCAN": {"cell_angstrom": [10.5, 10.5, 29.0], "elements": "O Si Si O O Si Si O O Si O O Si O O O O O Si O O O O O O O O O Si O O Si O O O Si Si O O O Si O O O Si O O Si O O Si Si Si O Si O O O O Si O O Si Si Si O Si Si O O O O Hf Hf O Hf Hf O O O Hf Hf O O O O O O O O O O Hf O O O Hf Hf Hf O O O O O O Hf O Hf O O O O O O O O O Hf Hf Hf O O O Hf O O O Hf O O Hf Hf Hf O O Hf O O Hf O O Hf O Hf Zr Zr O O O Ga O Zr O Ga O O Ga O O O O O Zr O Ga O", "tags": "1000101111101001001100001010101011101111000010000101110001101010001001101211121122121222121222211212211122211212112222212111111212112122221111221111111111111111111111", "positions_angstrom": [[10.077, 10.421, 10.258], [2.773, 7.508, 6.228], [5.548, 6.995, 7.032], [3.584, 1.217, 7.973], [2.393, 1.461, 10.43], [3.217, 6.475, 8.738], [10.493, 4.721, 10.614], [2.865, 3.535, 12.16], [4.223, 10.24, 10.197], [4.594, 10.034, 11.785], [8.416, 2.505, 9.247], [2.497, 7.604, 7.827], [1.804, 2.52, 11.484], [8.548, 8.969, 6.07], [0.393, 4.509, 6.806], [0.876, 8.225, 9.872], [6.854, 7.806, 7.544], [10.115, 5.268, 9.169], [3.732, 1.149, 9.577], [4.657, 8.376, 11.916], [9.142, 8.653, 8.64], [6.147, 5.694, 6.27], [2.276, 0.732, 5.84], [8.913, 0.657, 7.607], [0.834, 3.366, 10.526], [10.33, 0.14, 5.462], [6.352, 0.502, 17.342], [8.212, 4.478, 7.513], [0.862, 1.808, 14.371], [4.796, 1.503, 5.69], [9.114, 4.298, 11.326], [2.027, 4.667, 6.76], [3.109, 6.874, 10.258], [8.374, 9.853, 12.436], [4.824, 2.253, 9.971], [0.05, 9.358, 9.06], [5.467, 3.694, 9.737], [3.498, 10.513, 12.875], [5.963, 0.243, 12.149], [2.006, 7.998, 12.236], [6.69, 4.342, 6.971], [7.545, 0.778, 5.346], [4.416, 7.71, 6.075], [2.776, 3.269, 6.35], [8.674, 0.213, 11.091], [5.593, 3.934, 8.113], [2.401, 5.958, 5.792], [9.656, 5.201, 7.622], [9.346, 6.672, 7.011], [8.58, 1.754, 11.665], [8.824, 0.057, 6.075], [4.123, 4.51, 12.117], [0.742, 7.497, 11.309], [9.798, 1.443, 14.642], [1.202, 10.078, 6.168], [2.55, 5.073, 8.248], [4.798, 6.534, 8.392], [0.86, 5.87, 11.312], [4.54, 4.754, 10.562], [6.364, 1.635, 6.103], [6.774, 3.715, 10.669], [6.475, 1.238, 7.686], [8.234, 3.063, 10.776], [3.366, 1.736, 6.457], [7.773, 1.135, 8.669], [0.888, 9.844, 7.758], [3.415, 7.412, 11.707], [8.456, 7.984, 7.336], [6.737, 3.186, 5.858], [3.635, 6.054, 12.659], [7.537, 0.129, 9.899], [1.851, 8.677, 5.574], [2.813, 2.021, 16.92], [4.87, 2.585, 22.972], [6.669, 4.14, 15.42], [8.378, 4.149, 19.151], [1.566, 5.971, 18.912], [3.118, 1.436, 23.396], [9.848, 7.781, 11.981], [6.563, 10.57, 19.775], [3.116, 10.502, 21.869], [6.622, 10.501, 21.867], [9.023, 4.156, 17.205], [4.869, 3.838, 21.39], [10.349, 4.959, 19.693], [6.621, 9.128, 23.337], [10.12, 9.127, 23.348], [8.38, 9.09, 21.386], [1.471, 6.004, 14.996], [3.117, 6.689, 23.398], [1.457, 7.914, 18.88], [4.869, 1.113, 21.581], [10.117, 5.247, 21.873], [8.369, 6.366, 21.578], [6.62, 1.436, 23.395], [3.125, 10.365, 19.765], [8.181, 0.803, 18.811], [4.869, 7.835, 22.969], [1.276, 7.796, 16.472], [1.361, 9.089, 21.386], [8.372, 3.84, 21.388], [5.172, 8.647, 17.895], [2.84, 6.615, 17.287], [6.967, 1.821, 14.393], [1.368, 1.117, 21.58], [3.116, 5.249, 21.876], [4.868, 6.363, 21.582], [0.892, 2.959, 19.485], [0.205, 6.313, 17.266], [6.621, 3.877, 23.343], [6.985, 2.692, 18.934], [8.371, 1.116, 21.577], [2.859, 8.321, 15.101], [9.544, 2.453, 19.408], [1.368, 3.838, 21.393], [3.115, 9.129, 23.337], [6.619, 6.688, 23.396], [8.371, 2.583, 22.971], [6.619, 5.25, 21.872], [6.751, 9.212, 16.566], [4.87, 9.088, 21.386], [7.575, 6.775, 13.778], [3.13, 5.001, 19.75], [4.847, 10.545, 18.671], [5.048, 4.85, 17.704], [9.971, 10.453, 19.724], [4.165, 2.189, 18.441], [8.371, 7.835, 22.968], [6.714, 7.113, 16.444], [10.115, 3.875, 23.347], [0.36, 4.668, 16.086], [1.271, 9.862, 19.171], [1.366, 7.836, 22.97], [1.461, 1.408, 18.365], [10.116, 6.684, 23.398], [10.119, 10.497, 21.871], [10.119, 1.432, 23.398], [1.367, 6.364, 21.582], [4.818, 6.691, 17.246], [8.51, 9.544, 17.519], [3.484, 10.629, 16.961], [5.169, 3.76, 19.276], [3.119, 3.878, 23.348], [1.368, 2.582, 22.975], [8.371, 2.914, 15.585], [3.594, 10.242, 14.869], [8.061, 9.668, 14.921], [0.789, 9.622, 17.179], [1.432, 2.983, 15.386], [6.576, 5.922, 14.989], [1.062, 1.902, 12.775], [8.904, 8.157, 13.636], [5.233, 4.043, 13.13], [6.894, 0.127, 13.697], [4.696, 6.179, 15.233], [4.079, 2.018, 15.246], [5.486, 2.931, 14.55], [5.559, 9.734, 14.872], [8.917, 1.468, 16.978], [10.299, 8.393, 15.094], [1.512, 3.964, 17.808], [6.702, 5.124, 19.748], [9.77, 10.324, 16.053], [1.61, 0.551, 15.086], [3.099, 6.558, 14.493], [9.583, 4.15, 14.684]]}, "run_times": ["melt and quench of 2 cells with the learned potential PET-MAD, 64 runs (166 atoms): 2,154 to 4,766 s each on 4 vCPUs (AMD EPYC, Intel Xeon).", "r²SCAN relaxation, 128 runs (166 atoms): 99 to 749 s each on 16 vCPUs (AMD EPYC, Intel Xeon).", "HSE06 single point, 4 runs (166 atoms): 464 to 892 s each on 16 vCPUs (AMD EPYC, Intel Xeon)."]}